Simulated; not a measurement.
{"formula": "Ba2OBrF", "space_group": "P3m1", "property": "Bader charges", "method": {"name": "r²SCAN+rVV10, with Bader's analysis of the density", "program": "our DFT code", "known_error": "In our tests on over 100 crystals, our DFT code's and VASP's mean charges of an element differed by 0.01 e in the median, and by about 0.3 e at most, in perchlorates, where our DFT code's match a calculation with all the electrons."}, "notes": ["A Bader charge is not an oxidation state: in a salt it's usually smaller, and in an alloy it also counts how the atoms share the space.", "Our own script averages the atoms' charges, and gives any maximum of the density on a bond between two like atoms of a non-metal or metalloid to those atoms.", "The remaining notes are on the crystal's structure and ground state.", "The gap in r²SCAN+rVV10 is typically 20 to 30% too narrow, by our tests."], "structure": {"cell": {"a": 4.383, "c": 7.82}, "sites": [["Ba", "1a", 0, 0, 0], ["Ba", "1b", "1/3", "2/3", 0.4055], ["O", "1a", 0, 0, 0.3117], ["Br", "1c", "2/3", "1/3", 0.7131], ["F", "1b", "1/3", "2/3", 0.0585]], "relaxed_in": "r²SCAN+rVV10", "starting_structure": "a calculated one from the Alexandria database"}, "values": {"mean_charges_e": {"Ba": 1.55, "O": -1.45, "Br": -0.8, "F": -0.85}, "mean_basin_volumes_Å3": {"Ba": 26.7, "O": 21.2, "Br": 39.9, "F": 15.6}}, "ground_state": {"method": "r²SCAN+rVV10", "program": "our DFT code", "energy_above_hull_meV_per_atom": 15, "magnetic_order": "none"}, "notes_on_the_results": {"notes": ["The remaining notes are on the crystal's structure and ground state.", "The crystal lies 15 meV per atom above another structure of this formula, one from OQMD in space group Cmme."]}, "run_times": {"this_property": ["Our DFT code, r²SCAN+rVV10 single point with Bader charges (5 atoms, 375 k-points): 15 s on 4 vCPUs (Intel Xeon)."]}}